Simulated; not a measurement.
{"formula": "CdMnI4", "space_group": "C2/m", "property": "one free layer's structure and bands, and the energy to peel it off the crystal", "method": {"name": "r²SCAN+U+rVV10 (U = 1.7 eV on Mn), with HSE06 for the gap that is marked so", "program": "dft", "known_error": "Layers with moments or a Hubbard U are all but untested against measurement, and in our tests of r²SCAN+rVV10 on others its exfoliation energies lay within the wide scatter of measurements for three crystals and 35% under the one measurement for a fourth, the gaps of 11 monolayers were on average a fifth narrower than tunnelling spectra give on a substrate (which itself narrows them), and the ionisation energies of three dichalcogenides were within 0.15 eV of the usual values on a substrate, so that with the narrow gaps their affinities came out 0.4 to 0.6 eV too large, while wide-gap BN's ionisation energy was 1.5 eV too small. Those tests were all without HSE06."}, "notes": ["The gap is called direct or indirect in the zone of the layer's magnetic cell.", "X lies along the layer's a, and Y along its b.", "The layer's gap and levels depend on the Hubbard U, and on the program: in our tests on three such layers, two programs' gaps differed by 0.03 to 0.5 eV.", "The layer's other figures leave out spin–orbit coupling.", "The free layer keeps the order of spins that it has within the crystal, and no other was tried.", "The shortest contact between the crystal's layers is I–I.", "The layer was relaxed with about 14 Å of vacuum between its images, keeping its symmetry, and wasn't tested for distortions or unstable vibrations. Its cell is converged to about 0.3% by its stress, with any steps made between relaxations in fixed cells.", "The space group and the ground state are the bulk crystal's, as are the sizes of the errors in the later notes, though their warnings about the method hold for the layer too.", "The remaining notes are on the crystal's structure and ground state.", "In our tests on five chlorides and bromides, the gap in r²SCAN with a U was up to 1.5 eV too narrow.", "With spin–orbit coupling a gap in r²SCAN+U+rVV10 is usually too narrow, so it needn't be nearer the real one than the gap without.", "r²SCAN+U+rVV10 can choose the wrong magnetic order, or give one to a crystal that really has none."], "caution": "Some of these results are doubtful; see the notes after them.", "values": {"exfoliation_energy_meV_per_Å2": 12.7, "exfoliation_energy_meV_per_atom": 65, "layer_band_gap_eV": 2.43, "layer_gap_is_direct": false, "layer_least_direct_gap_eV": 2.71, "layer_valence_top_at": "Y", "layer_conduction_bottom_at": "X", "layer_band_gap_hse06_eV": 2.96, "layer_band_gap_with_spin_orbit_eV": 2.3, "layer_ionisation_energy_eV": 6.34, "layer_electron_affinity_eV": 3.91, "layer_magnetic_order": "antiferromagnetic", "layer_thickness_between_outermost_nuclei_Å": 3.41, "layer_strain_when_freed_percent": 0.0, "layer_spacing_in_the_crystal_Å": 6.87, "shortest_contact_between_layers_Å": 4.2}, "structure": {"free_layer": {"layer_group_in_its_standard_setting": "p2/m11", "cell": {"a": 4.194, "b": 14.559, "gamma": 90.0}, "columns": ["element", "x", "y", "height_Å", "moment_within_its_sphere_μB"], "atoms": [["Cd", 0.0, 0.0, 0.0, 0.0], ["Cd", 0.0, 0.5, 0.0, 0.0], ["Mn", 0.5, 0.25, 0.0, 4.64], ["Mn", 0.5, 0.75, 0.0, -4.64], ["I", 0.5, 0.4135, -1.706, 0.02], ["I", 0.5, 0.9135, -1.706, -0.02], ["I", 0.0, 0.1699, -1.682, 0.03], ["I", 0.0, 0.6699, -1.682, -0.03], ["I", 0.0, 0.3301, 1.682, 0.03], ["I", 0.0, 0.8301, 1.682, -0.03], ["I", 0.5, 0.0865, 1.706, 0.02], ["I", 0.5, 0.5865, 1.706, -0.02]], "relaxed_in": "r²SCAN+U+rVV10 (U = 1.7 eV on Mn)"}, "bulk_crystal": {"cell": {"a": 15.557, "b": 4.194, "c": 7.28, "beta": 117.92}, "sites": [["Cd", "2a", 0, 0, 0], ["Mn", "2d", 0, 0.5, 0.5], ["I", "4i", 0.1225, 0, 0.7827], ["I", "4i", 0.3761, 0, 0.7031]], "relaxed_in": "r²SCAN+U+rVV10 (U = 1.7 eV on Mn)", "starting_structure": "a calculated one, made by putting other elements into a structure from the Materials Project or the Crystallography Open Database and relaxing it with the learned potential PET-OMat"}}, "ground_state": {"method": "r²SCAN+U+rVV10", "program": "dft", "energy_above_hull_meV_per_atom": 3, "magnetic_order": "antiferromagnetic"}, "notes_on_the_results": {"notes": ["Where the edges lie is less sure than the gap, since other valleys may come close.", "In HSE06, by the DFT code, at the same positions and without spin–orbit coupling, the layer's gap is 2.96 eV. The crystal's gap in HSE06 is 2.90 eV.", "In the DFT code's r²SCAN+U+rVV10, the layer's gap is 2.30 eV with spin–orbit coupling and 2.43 eV without. The run with the coupling was started with the spins along the layer's normal.", "The cell given is the layer's magnetic one, with 2 times the area of its chemical cell."]}, "run_times": {"this_property": ["r²SCAN+U+rVV10 single point, 7 runs (12 atoms, 48 k-points, spin-polarised): 8 to 15 s each on 16 vCPUs, summing to 75 s.", "r²SCAN+U+rVV10 single point, 2 runs (12 atoms, 12 k-points, spin-polarised, cell with vacuum): 38 to 50 s each on 4 vCPUs (Intel Xeon).", "r²SCAN+U+rVV10 relaxation in a fixed cell (12 atoms, 12 k-points, spin-polarised, cell with vacuum, 4 steps): 22 s on 16 vCPUs (Intel Xeon).", "r²SCAN+U+rVV10 single point with band energies, 5 runs (12 atoms, spin-polarised, cell with vacuum): from 23 s (6 k-points, bands at 14 k-points) to 85 s (12 k-points, bands at 51 k-points) on 16 vCPUs, summing to 3.8 min.", "HSE06 single point with band energies (12 atoms, 6 k-points, bands at 4 k-points, spin-polarised, cell with vacuum): 27 s on 32 vCPUs (AMD EPYC).", "HSE06 single point with band energies (12 atoms, 24 k-points, bands at 5 k-points, spin-polarised): 1.8 min on 16 vCPUs (Intel Xeon).", "r²SCAN+U+rVV10+SOC single point with band energies, 2 runs (12 atoms, 6 k-points, cell with vacuum): 38 s (bands at 14 k-points) and 51 s (with a search for the band edges over many further k-points) on 16 vCPUs.", "Together these used 2.6 vCPU-hours."]}}